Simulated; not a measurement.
{"formula": "TiOs", "space_group": "Pm-3m", "property": "relaxed structure and ground state", "method": {"name": "HSEsol", "program": "dft", "in_general": "The crystal is relaxed with density functional theory in a plane-wave PAW code, using HSEsol, a hybrid of PBEsol with a quarter of exact exchange at short range, with spin. DFT starts from a learned potential's guess (PET-MAD or PET-OMat) where that lies near the starting structure, and from the starting structure too where the guess goes far. A few collinear magnetic orders are tried wherever a moment survives, and the relaxation keeps the starting symmetry unless such an order lowers it. All this is at 0 K, for perfectly ordered crystals, without zero-point energy, spin–orbit coupling, a Hubbard U or long-range dispersion forces. Here r²SCAN relaxes each crystal first and searches its magnetic orders. HSEsol then relaxes it again on a coarser k-mesh, and its energy is corrected to the usual mesh by the change that r²SCAN shows between the two. In HSE06, where we tested it, that leaves an error of about 2 meV per atom in an insulator, and up to 20 in a metal. Where both functionals give a crystal no moments and a gap of over 0.15 eV, and r²SCAN shows that the coarser mesh displaces its structure, that is corrected in the same way.", "caveats": ["HSEsol keeps HSE06's screening length, which HSE06's authors chose partly by its agreement with 13 solids' measured band gaps."]}, "notes": ["HSEsol began from r²SCAN's result, and ran on a coarser k-mesh. Its energy is corrected to the usual mesh by the change that r²SCAN shows between the two, which in a metal leaves it uncertain by 5 to 20 meV per atom."], "structure": {"cell": {"a": 3.052}, "sites": [["Ti", "1a", 0, 0, 0], ["Os", "1b", 0.5, 0.5, 0.5]], "relaxed_in": "HSEsol", "starting_structure": "a measured one from the Crystallography Open Database", "before_relaxation": {"space_group": "Pm-3m", "cell": {"a": 3.08}, "sites": [["Ti", "1a", 0, 0, 0], ["Os", "1b", 0.5, 0.5, 0.5]]}}, "values": {"volume_Å3_per_atom": 14.21, "density_g_per_cm3": 13.91, "formation_energy_eV_per_atom": -0.921, "band_gap_eV": 0.0, "magnetic_order": "none"}, "measured": ["Measured at an unlisted temperature: a = 3.080 Å (Russian Metallurgy, page 147, 1971; COD 1537945). The relaxed volume is 2.7% smaller."], "notes_on_the_results": {"notes": ["Relaxed TiOs: space group Pm-3m, 2 atoms in the primitive cell, 14.21 Å³ per atom, 13.91 g/cm³", "Neighbours: Ti has 8 Os at 2.64 Å and 6 Ti at 3.05 Å. Os has 8 Ti at 2.64 Å and 6 Os at 3.05 Å.", "Formation energy: −0.921 eV per atom, from ω-Ti (space group P6/mmm, ferrimagnetic in the lowest state that our search found in HSEsol, unlike the real metal; HSEsol puts this form 27 meV per atom lower than hcp Ti) and hcp Os (space group P6_3/mmc).", "Magnetism: no moments. No lower state with moments came from a search in r²SCAN, or from a start with high spins in HSEsol.", "r²SCAN had relaxed the crystal to 14.62 Å³ per atom.", "Band gap (HSEsol): none, so it is a metal."]}, "run_times": {"this_calculation": ["r²SCAN single point, 6 runs (2 atoms): from 4 s (1,458 k-points) to 8 s (2,048 k-points, spin-polarised, light settings) on 4 vCPUs (Intel Xeon), summing to 36 s.", "r²SCAN relaxation, 2 runs (2 atoms, 4 steps): 5 s (3,456 k-points) and 13 s (6,750 k-points) on 4 vCPUs (Intel Xeon).", "HSEsol single point, 3 runs (2 atoms, 1,458 k-points): from 24 s to 56 s (spin-polarised) on 16 vCPUs (AMD EPYC), summing to 2.0 min.", "HSEsol relaxation (2 atoms, 1,458 k-points, 5 steps): 81 s on 16 vCPUs (AMD EPYC).", "Together these used 57 vCPU-minutes."]}}